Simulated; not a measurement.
{"formula": "Ti3TaRh", "space_group": "C2/m", "property": "electric field gradients and quadrupole couplings", "method": {"name": "r²SCAN", "program": "dft", "known_error": "In our tests on 74 crystals, 83 quadrupole couplings of various elements lay typically 10% from the measured ones, and within 25% four times in five, though small ones can be far off."}, "notes": ["The gradients are for atoms at rest. Vzz is the tensor's principal value of largest size. A coupling is the size of eQVzz/h, for the isotope's tabulated quadrupole moment Q (Stone, IAEA, INDC(NDS)-0833, 2021). A site's number counts its element's sites in the structure's order.", "Spin–orbit coupling is left out, which can move the gradients at and beside Ta. In our tests it moved some heavy elements' by next to nothing, and Bi's in Bi₂Se₃ by over half."], "caution": "Some of these results are doubtful; see the notes after them.", "structure": {"cell": {"a": 16.082, "b": 3.08, "c": 6.687, "beta": 102.41}, "sites": [["Ti", "4i", 0.001, 0, 0.2367], ["Ti", "4i", 0.1927, 0, 0.8695], ["Ti", "4i", 0.2008, 0, 0.3359], ["Ta", "4i", 0.3991, 0, 0.4499], ["Rh", "4i", 0.4013, 0, 0.947]], "relaxed_in": "r²SCAN", "starting_structure": "a calculated one from the Alexandria database"}, "values": {"sites": {"Ti1": {"Vzz_1e21_V_per_m2": -0.82, "asymmetry": 0.19, "Vzz_axis": "at 57° to its shortest bond (to Rh)", "isotope": "49Ti", "quadrupole_coupling_size_MHz": 4.91, "highest_NQR_line_MHz": 1.05}, "Ti2": {"Vzz_1e21_V_per_m2": 1.88, "asymmetry": 0.97, "Vzz_axis": "at 74° to its shortest bond (to Rh)", "isotope": "49Ti", "quadrupole_coupling_size_MHz": 11.2, "highest_NQR_line_MHz": 2.16}, "Ti3": {"Vzz_1e21_V_per_m2": 0.63, "asymmetry": 0.93, "Vzz_axis": "along b", "isotope": "49Ti", "quadrupole_coupling_size_MHz": 3.75, "highest_NQR_line_MHz": 0.73}, "Ta": {"Vzz_1e21_V_per_m2": 18.7, "asymmetry": 0.2, "isotope": "181Ta", "quadrupole_coupling_size_MHz": 1431, "highest_NQR_line_MHz": 305}, "Rh": {"Vzz_1e21_V_per_m2": -3.53, "asymmetry": 0.97}}}, "ground_state": {"method": "r²SCAN", "program": "dft", "energy_above_hull_meV_per_atom": 51, "magnetic_order": "none"}, "notes_on_the_results": {"notes": ["At Ta and Rh, a coarser mesh of k-points may change the gradient by up to a quarter, or by 0.04 × 10²¹ V/m² where it is small.", "Where the asymmetry is near 1, Vzz's sign and axis say little."]}, "run_times": {"this_property": ["r²SCAN single point with electric field gradients, 2 runs (10 atoms): 24 s (1,470 k-points) and 44 s (2,916 k-points) on 16 vCPUs (AMD EPYC)."]}}